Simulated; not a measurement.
{"series": "Wet etching by water, with 6 further water molecules: Si–NHSiH₃, with NH₂ or OH on the centre", "what_changes": "the number of OH groups on the centre", "about": "These values are gathered from the members' own records, and the series may have further members that aren't given here. A pair of members is compared in the methods that have both. The methods disagree on it if two put it in opposite orders, each by more than any stated margin, and it's otherwise too close to tell if one is within that margin. Signs are counted likewise. A percentage is null where the mean size is within the margin. Agreement between methods doesn't show that they're right.", "quantities": [{"quantity": "the free-energy barrier at 25 °C, in kJ/mol, as the largest rise from the separate reactants, their complex or an intermediate", "methods_and_checks": ["Each cluster is a free molecule, whose name gives the bond that breaks after a dash, or as atoms 1 and 2 of its SMILES, and one step's rate isn't a film's etch rate. The functionals' values are def2-TZVPD single points by PySCF 2.15.1, in SMD water unless another continuum is named, on B3LYP-D4's structures, which a learned potential proposed, and with B3LYP-D4's vibrations. Any CCSD(T) is Psi4 1.11's DLPNO, with MP2's correction to the basis limit and ωB97M-V's solvation. The separate reactants are the cluster alone, and the etchant with its waters, each at 1 mol/L but for water, which is pure. Every method's barrier is along the path whose top is the lowest found by ωB97M-V, though it may start from a minimum beside that path, and every method's highest free energy is on that same path, which needn't be the lowest by the other methods. These calculations missed their check against measurements. ωB97M-V's barriers are 13 kJ/mol (17%) off on average for molecules in water, and order 49 of 53 clearly different pairs rightly, but its differences are about as far off as the measured ones are large. Against films' etch rates it's 27 kJ/mol (30%) off for Si, Ge and their compounds, and 44 (54%) too low for metals' oxides. It orders only 24 of 35 clear pairs of films rightly, and wrongly makes nitride faster than silica in dilute HF, and Ge slower than Si in H₂O₂."], "members": [{"member": "Si(NH₂)₂(OH)–NHSiH₃", "note": "Associative.", "ωB97M-V": 50.6, "PBE0-D3(BJ)": 43.9, "r²SCAN-D4": 36.5, "LC-ωPBE-D3(BJ)": 45.6, "ωB97M-V in C-PCM": 57.7}, {"member": "Si(OH)₃–NHSiH₃", "note": "Associative.", "ωB97M-V": 71.1, "PBE0-D3(BJ)": 68.2, "r²SCAN-D4": 59.8, "LC-ωPBE-D3(BJ)": 70.9, "ωB97M-V in C-PCM": 78.4}], "agreement": {"margin": 4.0, "all methods": {"on_each_member's_sign": {"agree": 2, "disagree": 0}, "on_each_pair's_order": {"agree": 1, "disagree": 0}}, "PBE0-D3(BJ) against ωB97M-V": {"on_each_member's_sign": {"agree": 2, "disagree": 0}, "on_each_pair's_order": {"agree": 1, "disagree": 0}, "mean_difference": -4.8, "mean_absolute_difference_as_percent_of_the_mean_size": 7.9, "mean_absolute_difference_in_changes_between_members_as_percent_of_their_mean_size": 18.5}, "r²SCAN-D4 against ωB97M-V": {"on_each_member's_sign": {"agree": 2, "disagree": 0}, "on_each_pair's_order": {"agree": 1, "disagree": 0}, "mean_difference": -12.7, "mean_absolute_difference_as_percent_of_the_mean_size": 20.9, "mean_absolute_difference_in_changes_between_members_as_percent_of_their_mean_size": 13.7}, "LC-ωPBE-D3(BJ) against ωB97M-V": {"on_each_member's_sign": {"agree": 2, "disagree": 0}, "on_each_pair's_order": {"agree": 1, "disagree": 0}, "mean_difference": -2.6, "mean_absolute_difference_as_percent_of_the_mean_size": 4.3, "mean_absolute_difference_in_changes_between_members_as_percent_of_their_mean_size": 23.4}, "ωB97M-V in C-PCM against ωB97M-V": {"on_each_member's_sign": {"agree": 2, "disagree": 0}, "on_each_pair's_order": {"agree": 1, "disagree": 0}, "mean_difference": 7.2, "mean_absolute_difference_as_percent_of_the_mean_size": 11.8, "mean_absolute_difference_in_changes_between_members_as_percent_of_their_mean_size": 1.0}}}, {"quantity": "the path's highest free energy above the separate reactants at 25 °C, in kJ/mol", "methods_and_checks": ["Each cluster is a free molecule, whose name gives the bond that breaks after a dash, or as atoms 1 and 2 of its SMILES, and one step's rate isn't a film's etch rate. The functionals' values are def2-TZVPD single points by PySCF 2.15.1, in SMD water unless another continuum is named, on B3LYP-D4's structures, which a learned potential proposed, and with B3LYP-D4's vibrations. Any CCSD(T) is Psi4 1.11's DLPNO, with MP2's correction to the basis limit and ωB97M-V's solvation. The separate reactants are the cluster alone, and the etchant with its waters, each at 1 mol/L but for water, which is pure. Every method's barrier is along the path whose top is the lowest found by ωB97M-V, though it may start from a minimum beside that path, and every method's highest free energy is on that same path, which needn't be the lowest by the other methods. These calculations missed their check against measurements. ωB97M-V's barriers are 13 kJ/mol (17%) off on average for molecules in water, and order 49 of 53 clearly different pairs rightly, but its differences are about as far off as the measured ones are large. Against films' etch rates it's 27 kJ/mol (30%) off for Si, Ge and their compounds, and 44 (54%) too low for metals' oxides. It orders only 24 of 35 clear pairs of films rightly, and wrongly makes nitride faster than silica in dilute HF, and Ge slower than Si in H₂O₂."], "members": [{"member": "Si(NH₂)₂(OH)–NHSiH₃", "ωB97M-V": 50.6, "PBE0-D3(BJ)": 43.9, "r²SCAN-D4": 36.5, "LC-ωPBE-D3(BJ)": 45.6, "ωB97M-V in C-PCM": 57.7}, {"member": "Si(OH)₃–NHSiH₃", "ωB97M-V": 71.1, "PBE0-D3(BJ)": 68.2, "r²SCAN-D4": 59.8, "LC-ωPBE-D3(BJ)": 70.9, "ωB97M-V in C-PCM": 78.4}], "agreement": {"margin": 4.0, "all methods": {"on_each_member's_sign": {"agree": 2, "disagree": 0}, "on_each_pair's_order": {"agree": 1, "disagree": 0}}, "PBE0-D3(BJ) against ωB97M-V": {"on_each_member's_sign": {"agree": 2, "disagree": 0}, "on_each_pair's_order": {"agree": 1, "disagree": 0}, "mean_difference": -4.8, "mean_absolute_difference_as_percent_of_the_mean_size": 7.9, "mean_absolute_difference_in_changes_between_members_as_percent_of_their_mean_size": 18.5}, "r²SCAN-D4 against ωB97M-V": {"on_each_member's_sign": {"agree": 2, "disagree": 0}, "on_each_pair's_order": {"agree": 1, "disagree": 0}, "mean_difference": -12.7, "mean_absolute_difference_as_percent_of_the_mean_size": 20.9, "mean_absolute_difference_in_changes_between_members_as_percent_of_their_mean_size": 13.7}, "LC-ωPBE-D3(BJ) against ωB97M-V": {"on_each_member's_sign": {"agree": 2, "disagree": 0}, "on_each_pair's_order": {"agree": 1, "disagree": 0}, "mean_difference": -2.6, "mean_absolute_difference_as_percent_of_the_mean_size": 4.3, "mean_absolute_difference_in_changes_between_members_as_percent_of_their_mean_size": 23.4}, "ωB97M-V in C-PCM against ωB97M-V": {"on_each_member's_sign": {"agree": 2, "disagree": 0}, "on_each_pair's_order": {"agree": 1, "disagree": 0}, "mean_difference": 7.2, "mean_absolute_difference_as_percent_of_the_mean_size": 11.8, "mean_absolute_difference_in_changes_between_members_as_percent_of_their_mean_size": 1.0}}}, {"quantity": "the free energy of the whole reaction with the neutral reagent, between separate molecules with no explicit water at 25 °C, in kJ/mol", "methods_and_checks": ["Each cluster is a free molecule, whose name gives the bond that breaks after a dash, or as atoms 1 and 2 of its SMILES, and one step's rate isn't a film's etch rate. The functionals' values are def2-TZVPD single points by PySCF 2.15.1, in SMD water unless another continuum is named, on B3LYP-D4's structures, which a learned potential proposed, and with B3LYP-D4's vibrations. Any CCSD(T) is Psi4 1.11's DLPNO, with MP2's correction to the basis limit and ωB97M-V's solvation. The separate reactants are the cluster alone, and the etchant with its waters, each at 1 mol/L but for water, which is pure.", "Against eight measured equilibria, ωB97M-V's net reactions are 28 kJ/mol (109%) too favourable for the four in which HF replaces a borate's OH, and 6 (47%) off on average for the rest."], "members": [{"member": "Si(NH₂)₂(OH)–NHSiH₃", "ωB97M-V": -39.7, "PBE0-D3(BJ)": -37.1, "r²SCAN-D4": -42.0, "LC-ωPBE-D3(BJ)": -36.2, "CCSD(T)": -38.1, "ωB97M-V in C-PCM": -42.7}, {"member": "Si(OH)₃–NHSiH₃", "ωB97M-V": -37.4, "PBE0-D3(BJ)": -35.2, "r²SCAN-D4": -40.4, "LC-ωPBE-D3(BJ)": -33.6, "CCSD(T)": -36.3, "ωB97M-V in C-PCM": -41.5}], "agreement": {"margin": 4.0, "all methods": {"on_each_member's_sign": {"agree": 2, "disagree": 0}, "on_each_pair's_order": {"agree": 0, "disagree": 0, "too_close_to_tell": 1}}, "PBE0-D3(BJ) against ωB97M-V": {"on_each_member's_sign": {"agree": 2, "disagree": 0}, "on_each_pair's_order": {"agree": 0, "disagree": 0, "too_close_to_tell": 1}, "mean_difference": 2.4, "mean_absolute_difference_as_percent_of_the_mean_size": 6.2, "mean_absolute_difference_in_changes_between_members_as_percent_of_their_mean_size": null}, "r²SCAN-D4 against ωB97M-V": {"on_each_member's_sign": {"agree": 2, "disagree": 0}, "on_each_pair's_order": {"agree": 0, "disagree": 0, "too_close_to_tell": 1}, "mean_difference": -2.65, "mean_absolute_difference_as_percent_of_the_mean_size": 6.9, "mean_absolute_difference_in_changes_between_members_as_percent_of_their_mean_size": null}, "LC-ωPBE-D3(BJ) against ωB97M-V": {"on_each_member's_sign": {"agree": 2, "disagree": 0}, "on_each_pair's_order": {"agree": 0, "disagree": 0, "too_close_to_tell": 1}, "mean_difference": 3.65, "mean_absolute_difference_as_percent_of_the_mean_size": 9.5, "mean_absolute_difference_in_changes_between_members_as_percent_of_their_mean_size": null}, "CCSD(T) against ωB97M-V": {"on_each_member's_sign": {"agree": 2, "disagree": 0}, "on_each_pair's_order": {"agree": 0, "disagree": 0, "too_close_to_tell": 1}, "mean_difference": 1.35, "mean_absolute_difference_as_percent_of_the_mean_size": 3.5, "mean_absolute_difference_in_changes_between_members_as_percent_of_their_mean_size": null}, "ωB97M-V in C-PCM against ωB97M-V": {"on_each_member's_sign": {"agree": 2, "disagree": 0}, "on_each_pair's_order": {"agree": 0, "disagree": 0, "too_close_to_tell": 1}, "mean_difference": -3.55, "mean_absolute_difference_as_percent_of_the_mean_size": 9.2, "mean_absolute_difference_in_changes_between_members_as_percent_of_their_mean_size": null}}}]}